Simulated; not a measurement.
{"property": "energy of a planar fault", "host": "GaP", "host_structure": "zinc-blende", "fault": "coherent twin boundary on (1 1 1)", "condition": "2×10²⁰ free holes per cm³", "series": ["The coherent twin boundary on (1 1 1) in zinc-blende GaP, by free carriers"], "definition": "The energy is the excess over the perfect crystal, for each unit of the fault's area. The twin is a rotated one, which keeps the crystal's polarity. The carriers have a uniform background of opposite charge in place of dopants, in the neutral crystal's lattice. The smearing weakens their binding, and a deep level can draw only on the carriers of this short cell.", "method": "r²SCAN, with plane waves and PAW, in a periodic cell of 44 atoms with no vacuum, and two boundaries in its 69 Å. The stacking defines the structure, so none was searched for. The atoms and the cell relaxed along the normal, keeping the threefold symmetry. The plane waves faded out smoothly about a cutoff of 360 eV, with Gaussian smearing of 0.1 eV, and energies are taken to zero width. It was relaxed on 13×13×1 k-points, and its energy is on 26×26×2. The DFT code's search for lower electronic states ran on each final structure, and included magnetic ones. HSE06, PBEsol and LDA repeated it as single points on r²SCAN's structures, at 300, 300 and 300 eV. The structures were scaled by 0.998 for PBEsol and 0.989 for LDA, which brings the pure host to that functional's own volume. HSE06 took the coarser mesh, and its energies add r²SCAN's change from that to the finer one. There is no spin–orbit coupling, and no vibration or temperature. Neighbours are listed out to 2.88 Å, or to 1.22 times the nearest one's distance if that is more.", "known_errors": "Against measured intrinsic, I2 and single Shockley faults in 20 semiconductors, the median error was 10% (6 mJ/m²) in r²SCAN, 11% in HSE06, 18% in PBEsol and 29% in LDA. r²SCAN missed by a factor of 1.7 to 4.6 in ZnO, where it was low, and in GaN, InN, BeO, ZnS and ZnSe, where it was high. Other stackings' energies weren't checked. Cells half as long again moved 14 faults' energies by 1.2 mJ/m² (0.5%) on average, and at most by 9 (2.5%). The effect of strain or of carriers hasn't been checked against measurements.", "fault_energy_mJ_per_m2": {"r2SCAN": 20.8, "HSE06": 16.8, "PBEsol": 16.0, "LDA": 16.8}, "agreement": "The methods agree on the sign. They span 4.8, or 27% of their mean size.", "at_the_fault_r2SCAN": {"energy_for_each_cell_of_the_plane_meV": 16.7, "area_of_that_cell_ang2": 12.87, "on_the_coarser_mesh_mJ_per_m2": 20.5, "expansion_along_the_normal_ang": 0.02, "layers_by_cubic_or_hexagonal_stacking": "ccccchcccccccccchccccc", "nearest_inequivalent_atoms": [{"element": "P", "height_ang": -5.13, "stacking": "cubic", "neighbours_ang": "4 Ga at 2.361", "bader_charge_e": -0.92}, {"element": "Ga", "height_ang": -4.34, "stacking": "cubic", "neighbours_ang": "4 P at 2.361", "bader_charge_e": 0.92}, {"element": "P", "height_ang": -1.98, "stacking": "cubic", "neighbours_ang": "4 Ga at 2.362", "bader_charge_e": -0.92}, {"element": "Ga", "height_ang": -1.19, "stacking": "hexagonal", "neighbours_ang": "3 P at 2.363, 1 P at 2.372", "bader_charge_e": 0.92}, {"element": "P", "height_ang": 1.19, "stacking": "hexagonal", "neighbours_ang": "3 Ga at 2.362, 1 Ga at 2.372", "bader_charge_e": -0.92}, {"element": "Ga", "height_ang": 1.98, "stacking": "cubic", "neighbours_ang": "4 P at 2.361", "bader_charge_e": 0.93}, {"element": "P", "height_ang": 4.33, "stacking": "cubic", "neighbours_ang": "4 Ga at 2.360", "bader_charge_e": -0.91}, {"element": "Ga", "height_ang": 5.12, "stacking": "cubic", "neighbours_ang": "4 P at 2.361", "bader_charge_e": 0.92}]}, "perfect_crystal_r2SCAN": {"space_group": "F-43m (216)", "unstrained_cell_to_which_the_indices_refer": {"a_ang": 5.452, "b_ang": 5.452, "c_ang": 5.452, "alpha": 90.0, "beta": 90.0, "gamma": 90.0}, "bulk_modulus_at_fixed_shape_and_sites_GPa": 88, "unstrained_gap_eV": 1.85, "atoms": [{"element": "P", "neighbours_ang": "4 Ga at 2.361", "bader_charge_e": -0.92}, {"element": "Ga", "neighbours_ang": "4 P at 2.361", "bader_charge_e": 0.92}]}, "structure_r2SCAN": {"space_group": "P6_3mc (186)", "cell_ang": [[3.855, 0.0, 0.0], [1.928, 3.339, 0.0], [0.0, 0.0, 69.289]], "atoms_ang": ["Ga 0.000 0.000 -0.020", "P 0.000 0.000 2.341", "Ga 3.855 2.226 3.128", "P 3.855 2.226 5.489", "Ga 1.928 1.113 6.276", "P 1.928 1.113 8.637", "Ga 0.000 0.000 9.424", "P 0.000 0.000 11.785", "Ga 3.855 2.226 12.572", "P 3.855 2.226 14.931", "Ga 1.928 1.113 15.725", "P 1.928 1.113 18.097", "Ga 3.855 2.226 18.887", "P 3.855 2.226 21.246", "Ga 0.000 0.000 22.033", "P 0.000 0.000 24.393", "Ga 1.928 1.113 25.181", "P 1.928 1.113 27.541", "Ga 3.855 2.226 28.329", "P 3.855 2.226 30.689", "Ga 0.000 0.000 31.477", "P 0.000 0.000 33.837", "Ga 1.928 1.113 34.625", "P 1.928 1.113 36.985", "Ga 3.855 2.226 37.773", "P 3.855 2.226 40.133", "Ga 0.000 0.000 40.921", "P 0.000 0.000 43.281", "Ga 1.928 1.113 44.069", "P 1.928 1.113 46.429", "Ga 3.855 2.226 47.216", "P 3.855 2.226 49.576", "Ga 0.000 0.000 50.370", "P 0.000 0.000 52.742", "Ga 3.855 2.226 53.532", "P 3.855 2.226 55.890", "Ga 1.928 1.113 56.678", "P 1.928 1.113 59.038", "Ga 0.000 0.000 59.826", "P 0.000 0.000 62.186", "Ga 3.855 2.226 62.974", "P 3.855 2.226 65.334", "Ga 1.928 1.113 66.121", "P 1.928 1.113 68.482"]}, "notes_on_the_results": {"doubts": ["In HSE06 the DFT code warned of excitonic_instability. That is a numerical caution on a cell with little or no gap, and not a finding."]}, "run_times": ["r²SCAN relaxation of the perfect crystal, in the DFT code (2 atoms): 7 s on 8 vCPUs (AMD EPYC).", "r²SCAN relaxation of a fault, with single points of it and of the perfect crystal, in the DFT code (44 atoms): 859 s on 16 vCPUs (Intel Xeon 6975P-C).", "HSE06 single points on r²SCAN's structures, in the DFT code (44 atoms): 2,736 s on 32 vCPUs (Intel Xeon).", "PBEsol search for the perfect crystal's volume, in the DFT code (2 atoms): 5 s on 8 vCPUs (AMD EPYC).", "PBEsol single points on r²SCAN's structures, in the DFT code (44 atoms): 542 s on 16 vCPUs (Intel Xeon 6975P-C).", "LDA search for the perfect crystal's volume, in the DFT code (2 atoms): 5 s on 8 vCPUs (AMD EPYC).", "LDA single points on r²SCAN's structures, in the DFT code (44 atoms): 434 s on 16 vCPUs (Intel Xeon 6975P-C)."]}